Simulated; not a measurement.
{"formula": "KPbFe2Br8", "space_group": "C2/m", "property": "band gap", "method": {"name": "HSE06, without phonons or spin–orbit coupling, but for the values that name the coupling", "program": "dft", "known_error": "In our tests on 44 magnetic insulators of 3d metals, HSE06 missed the measured gap, mostly an edge of absorption, by 0.7 eV on average, and was usually too wide."}, "notes": ["Whether the gap is direct is judged in the zone of the magnetic cell, which is twice as large as the crystal's primitive cell and folds its bands.", "HSE06 can hold up moments and open a false gap in a compound that is really a metal, as many with one d electron or a mixed valence are.", "That is with the moments along c, and is only an estimate, since a magnet's band edges may be other states in the two methods.", "The remaining notes are on the crystal's structure and ground state.", "r²SCAN+U+rVV10 can choose the wrong magnetic order, or give one to a crystal that really has none."], "structure": {"cell": {"a": 10.715, "b": 7.81, "c": 9.831, "beta": 95.79}, "sites": [["K", "2a", 0, 0, 0], ["Pb", "2c", 0, 0, 0.5], ["Fe", "4i", 0.3939, 0, 0.7339], ["Br", "4i", 0.2798, 0, 0.5097], ["Br", "4i", 0.304, 0, 0.9429], ["Br", "8j", 0.0313, 0.2514, 0.7351]], "relaxed_in": "r²SCAN+U+rVV10 (U = 2.5 eV on Fe)", "starting_structure": "a calculated one from the Alexandria database"}, "values": {"band_gap_eV": 0.15, "gap_type": "indirect, but nearly direct", "least_direct_gap_eV": 0.17, "band_gap_with_spin_orbit_eV": 0.15, "sizes_of_the_largest_moments_within_atomic_spheres_μB": {"Fe": 3.75}}, "ground_state": {"method": "r²SCAN+U+rVV10", "program": "dft", "energy_above_hull_meV_per_atom": 95, "band_gap_eV": 0.07, "band_gap_with_spin_orbit_eV": 0.07, "magnetic_order": "antiferromagnetic"}, "notes_on_the_results": {"notes": ["Spin–orbit coupling doesn't change the gap in r²SCAN+U+rVV10 on this structure, and so is taken not to change HSE06's.", "The coupling changes the ground state's gap by at most a third, and on average narrows its direct gaps by under a third of the least one, so the bands are taken not to be inverted by it."]}, "run_times": {"this_property": ["HSE06 single point with band energies, 3 runs (24 atoms, 12 k-points, bands at 7 k-points, spin-polarised): 99 s to 3.1 min each on 32 vCPUs (Intel Xeon), summing to 7.7 min.", "PBEsol+U single point, 2 runs (24 atoms, 6 k-points, spin-polarised): 16 to 51 s each on 4 vCPUs (Intel Xeon).", "PBEsol+U search for the lowest filling of the orbitals (24 atoms, 6 k-points, spin-polarised, light settings): 4.2 min on 4 vCPUs (Intel Xeon).", "Together these used 4.5 vCPU-hours."]}}